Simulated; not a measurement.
{"material": "amorphous SiO₂/largely crystalline HfO₂ with an oxide layer of 75% Ti and 25% C", "family": "dipole layers between amorphous silica and largely crystalline hafnia", "design": {"dopant": "Ti", "codopant": "C", "share": 25}, "added_cations_1e14_per_cm2": {"C": 1.81, "Ti": 5.44}, "method": "Learned potentials made this structure. NEP89 quenched the two films, and PET-MAD relaxed them, and then, with every mass set to 25 u, melted the middle of the stack at 5000 K, held it at 3200 K for 4.5 ps, cooled it to 1400 K in 9 ps and then to 100 K, and relaxed it. r²SCAN at 500 eV (PAW, Γ point, dipole correction) then relaxed it for up to 12 steps, towards 0.12 eV/Å. Atoms tagged 0 stayed where the potentials put them, and those tagged 2 moved as one body. The undoped stacks' and crystalline oxides' values were calculated beforehand in the DFT code, with the same PAW files. A threshold shift is the vacuum step of a blank, which is the same stack with a layer of HfO₂, less this stack's. In trials with C alone, no chain of bonds joined the silica to the hafnia in 12 of 16 cells. The shift of such a cell is that of two separate faces with the oxide between them, and not of a bonded gate stack. About half of the carbon was free CO₂.", "check_against_measurements": "This method missed its check: for six elements, differences between mean shifts were 0.32 V off, where 0.25 was allowed and predicting no change gives 0.44. That supports a large change's direction, and not its size. The other quantities are unchecked. No measured shift was compared for C. Measured with Ti alone, in other stacks: about +0.25 V for 1 nm of its oxide (Maeng et al., Applied Physics Letters 96, 082905, 2010).", "limits": "There is no silicon channel, gate metal or fixed charge, and the layer was put at the interface by hand. The potentials have no explicit long-range electrostatics. PET-MAD's energies favour large dipoles more than r²SCAN's do, so it probably exaggerates differences between layers. The slab's free faces can set its gap. The melt's height is fixed by an assumed volume for each oxide, which the added thickness mostly repeats.", "note": "This is one small glass. Its step scatters from glass to glass by 0.6 to 1.2 V, depending on the layer, so only the mean of many is a prediction. A state's shares are as the DFT code divides it among the atoms, and another division would give other shares.", "zero_of_the_shifts": "The blank only adds HfO₂ to HfO₂, which should shift nothing, yet its vacuum step lies 0.26 ± 0.05 V from that of the stack with no layer, for an unknown cause. So the zero of these shifts is unsure by about that much, and those from the blank were mostly more negative than the measured ones. This layer's mean shift is negative from the blank and positive from the stack with no layer, so the calculation doesn't show which way it moves a threshold.", "threshold_shift_of_all_cells_V": {"mean": -0.143, "standard_error": 0.059, "cells": 124, "mean_from_the_stack_with_no_layer": 0.131}, "r2SCAN": {"vacuum_step_hafnia_less_silica_eV": -1.044, "slab_gap_eV": 3.045, "highest_filled_state_shares": {"O": 0.95, "Si": 0.0, "Hf": 0.05, "Ti": 0.0, "C": 0.0}, "lowest_empty_state_shares": {"O": 0.19, "Si": 0.0, "Hf": 0.02, "Ti": 0.78, "C": 0.01}, "threshold_shift_V": -0.456, "largest_force_left_eV_per_angstrom": 0.1, "dopants": {"C": {"effective_coordination_number": 2.48, "oxygen_bond_angstrom": 1.222, "share_of_its_oxygens_on_Si": 0.2, "share_of_its_oxygens_on_Hf": 0.0}, "Ti": {"effective_coordination_number": 4.37, "oxygen_bond_angstrom": 1.878, "share_of_its_oxygens_on_Si": 0.32, "share_of_its_oxygens_on_Hf": 0.45}}, "Si_O_Si_bridges": 44, "oxygens_on_one_Si": 8, "O_O_bonds": 0}, "structure_from_the_learned_potentials": {"cell_angstrom": [10.5, 10.5, 29.0], "elements": "O Si O O O O Si O O O Si O O O Si O O Si O Si O Si O O O Si O Si Si O Si Si O O O O Si O O O O O Si O O O O O Si Si Si Si O O O O O O O O Si O O Si Si Si O O Si O Si O O Hf O Hf Hf Hf Hf O Hf O Hf Hf O O Hf O Hf O Hf O Hf O O Hf O O O Hf O Hf O O O O O O O O O O Hf O O O O O O O O O O O Hf Hf Hf O Hf O O Hf O O O O Hf O Hf O Hf O O O Ti Ti O O Ti Ti Ti O O O O O C O C O O O O O O O O Ti", "tags": "010100001001101001000101011101000010001111011110110101011011111010010011112211221221121212112222111112212221122121222111122212211112121112222121111111111111111111111111", "positions_angstrom": [[2.121, 7.28, 5.049], [6.325, 9.326, 9.611], [10.264, 1.556, 7.784], [2.594, 4.57, 18.075], [2.691, 8.242, 7.538], [8.355, 8.876, 6.603], [4.831, 10.38, 5.933], [0.05, 10.174, 5.823], [5.913, 2.908, 9.778], [6.27, 8.581, 8.171], [0.687, 0.964, 6.56], [9.196, 0.498, 13.472], [1.216, 2.553, 9.866], [10.127, 7.461, 5.42], [1.948, 7.303, 11.143], [0.096, 8.623, 7.836], [5.405, 4.219, 6.199], [5.941, 4.572, 9.6], [1.073, 3.748, 7.389], [0.381, 2.865, 8.543], [3.674, 9.359, 5.354], [8.745, 4.206, 10.031], [3.021, 3.514, 5.526], [7.375, 8.465, 10.586], [0.8, 4.905, 5.065], [3.868, 3.474, 14.471], [8.76, 8.293, 12.326], [2.707, 0.929, 13.131], [0.868, 6.426, 5.633], [5.356, 5.134, 10.986], [1.425, 3.586, 5.813], [3.498, 0.993, 8.155], [4.831, 1.484, 5.458], [4.603, 10.494, 7.525], [6.818, 0.391, 9.552], [6.742, 6.724, 6.442], [9.913, 8.779, 6.374], [4.023, 2.496, 7.757], [3.261, 0.575, 9.692], [3.136, 3.771, 11.077], [7.002, 1.344, 11.924], [9.165, 5.208, 11.219], [6.857, 8.356, 6.685], [3.187, 6.385, 11.618], [0.688, 6.863, 12.066], [9.875, 4.064, 8.942], [7.483, 4.947, 9.391], [1.055, 6.288, 7.251], [3.967, 4.981, 11.774], [10.328, 5.495, 12.304], [1.317, 7.613, 8.141], [7.889, 1.485, 13.296], [0.813, 2.128, 5.41], [8.487, 2.989, 13.509], [2.126, 0.716, 7.303], [3.815, 0.191, 12.212], [2.378, 8.871, 11.128], [6.137, 9.443, 5.689], [8.405, 2.631, 10.329], [1.463, 7.057, 9.628], [3.574, 9.929, 10.819], [7.926, 7.318, 20.2], [4.26, 4.529, 13.299], [5.452, 5.758, 6.812], [6.999, 1.81, 10.375], [3.242, 7.932, 6.021], [4.287, 6.706, 6.205], [4.901, 9.155, 10.339], [4.372, 2.923, 6.214], [5.309, 5.519, 8.419], [1.686, 3.1, 11.313], [9.536, 5.67, 13.714], [4.382, 4.7, 20.154], [7.824, 0.677, 18.765], [2.537, 3.476, 21.93], [4.287, 4.89, 22.416], [4.374, 5.834, 18.352], [9.607, 3.342, 19.766], [4.286, 10.137, 22.429], [6.041, 6.002, 22.136], [6.029, 8.439, 19.859], [9.536, 3.472, 21.934], [0.786, 4.887, 22.416], [2.389, 8.736, 19.841], [0.787, 4.555, 20.364], [2.536, 0.75, 22.133], [7.904, 5.959, 18.716], [4.286, 8.763, 23.901], [9.629, 8.443, 19.828], [7.783, 3.514, 23.889], [4.435, 0.519, 18.43], [7.68, 0.236, 16.684], [9.538, 2.221, 23.518], [2.536, 8.724, 21.946], [4.283, 3.518, 23.887], [0.788, 10.135, 22.429], [9.791, 8.384, 14.724], [6.112, 6.975, 18.453], [10.457, 10.431, 16.107], [0.667, 0.712, 18.245], [0.706, 10.002, 20.268], [7.789, 4.888, 22.419], [0.786, 6.322, 23.947], [7.759, 2.16, 20.163], [4.287, 1.079, 23.946], [6.034, 3.477, 21.932], [6.034, 8.725, 21.946], [9.52, 9.856, 18.359], [5.175, 3.275, 15.426], [0.787, 1.078, 23.948], [0.79, 3.516, 23.887], [8.93, 7.513, 17.807], [2.537, 7.469, 23.525], [4.761, 0.689, 16.446], [7.792, 6.321, 23.95], [9.536, 0.744, 22.138], [6.039, 0.75, 22.136], [9.388, 4.67, 18.357], [6.839, 7.344, 12.515], [7.582, 3.226, 16.068], [6.207, 1.867, 18.18], [9.538, 6.0, 22.132], [9.535, 8.721, 21.944], [4.287, 6.323, 23.945], [6.072, 3.24, 19.771], [7.785, 10.135, 22.431], [6.037, 2.226, 23.516], [7.681, 4.64, 20.304], [2.465, 3.505, 19.84], [1.028, 2.139, 19.654], [6.07, 9.807, 18.465], [2.538, 2.226, 23.515], [4.124, 2.187, 19.572], [2.536, 6.002, 22.131], [0.852, 7.517, 19.596], [2.527, 10.14, 18.308], [8.824, 9.044, 16.501], [7.787, 1.076, 23.951], [9.538, 7.468, 23.525], [0.787, 8.763, 23.901], [6.039, 7.471, 23.527], [3.897, 7.454, 19.403], [7.782, 8.762, 23.903], [7.781, 9.838, 20.32], [8.214, 7.258, 14.071], [0.017, 10.092, 14.352], [1.681, 1.775, 12.21], [2.271, 7.121, 16.662], [1.504, 3.771, 16.612], [6.176, 4.679, 16.138], [8.79, 4.087, 14.948], [1.766, 10.375, 13.914], [4.779, 5.773, 16.363], [9.458, 1.86, 18.322], [3.525, 1.982, 14.01], [0.813, 4.208, 12.119], [7.634, 8.044, 11.804], [6.758, 1.102, 14.376], [2.623, 7.347, 15.573], [2.939, 7.587, 14.492], [4.309, 9.849, 20.302], [1.644, 2.082, 17.046], [6.218, 4.546, 18.096], [2.611, 4.111, 15.243], [7.503, 5.587, 15.138], [7.397, 8.178, 15.29], [10.385, 3.971, 15.788], [6.331, 1.469, 16.08]]}, "structure_after_r2SCAN": {"cell_angstrom": [10.5, 10.5, 29.0], "elements": "O Si O O O O Si O O O Si O O O Si O O Si O Si O Si O O O Si O Si Si O Si Si O O O O Si O O O O O Si O O O O O Si Si Si Si O O O O O O O O Si O O Si Si Si O O Si O Si O O Hf O Hf Hf Hf Hf O Hf O Hf Hf O O Hf O Hf O Hf O Hf O O Hf O O O Hf O Hf O O O O O O O O O O Hf O O O O O O O O O O O Hf Hf Hf O Hf O O Hf O O O O Hf O Hf O Hf O O O Ti Ti O O Ti Ti Ti O O O O O C O C O O O O O O O O Ti", "tags": "010100001001101001000101011101000010001111011110110101011011111010010011112211221221121212112222111112212221122121222111122212211112121112222121111111111111111111111111", "positions_angstrom": [[2.121, 7.28, 5.049], [6.346, 9.384, 9.596], [10.264, 1.556, 7.784], [2.38, 5.036, 18.005], [2.691, 8.242, 7.538], [8.355, 8.876, 6.603], [4.831, 10.38, 5.933], [0.05, 10.174, 5.823], [5.924, 2.939, 9.752], [6.27, 8.581, 8.171], [0.687, 0.964, 6.56], [9.031, 0.691, 13.57], [1.181, 2.638, 9.899], [10.127, 7.461, 5.42], [1.956, 7.383, 11.145], [0.096, 8.623, 7.836], [5.405, 4.219, 6.199], [5.945, 4.597, 9.604], [1.073, 3.748, 7.389], [0.381, 2.865, 8.543], [3.674, 9.359, 5.354], [8.756, 4.262, 10.01], [3.021, 3.514, 5.526], [7.416, 8.536, 10.556], [0.8, 4.905, 5.065], [3.727, 3.689, 14.487], [8.742, 8.502, 12.353], [2.65, 1.065, 13.174], [0.868, 6.426, 5.633], [5.353, 5.147, 10.991], [1.425, 3.586, 5.813], [3.498, 0.993, 8.155], [4.831, 1.484, 5.458], [4.603, 10.494, 7.525], [6.861, 0.446, 9.532], [6.742, 6.724, 6.442], [9.913, 8.779, 6.374], [4.023, 2.496, 7.757], [3.262, 0.629, 9.703], [3.094, 3.839, 11.124], [6.945, 1.426, 11.926], [9.231, 5.319, 11.127], [6.857, 8.356, 6.685], [3.205, 6.468, 11.582], [0.704, 6.961, 12.085], [9.815, 4.041, 8.864], [7.478, 4.994, 9.398], [1.055, 6.288, 7.251], [3.954, 5.056, 11.768], [10.3, 5.615, 12.301], [1.317, 7.613, 8.141], [7.747, 1.694, 13.33], [0.813, 2.128, 5.41], [8.355, 3.202, 13.508], [2.126, 0.716, 7.303], [3.756, 0.307, 12.26], [2.404, 8.942, 11.132], [6.137, 9.443, 5.689], [8.405, 2.706, 10.39], [1.46, 7.103, 9.639], [3.589, 10.02, 10.863], [7.663, 7.817, 20.201], [4.238, 4.684, 13.312], [5.452, 5.758, 6.812], [7.009, 1.862, 10.373], [3.242, 7.932, 6.021], [4.287, 6.706, 6.205], [4.943, 9.282, 10.386], [4.372, 2.923, 6.214], [5.309, 5.519, 8.419], [1.63, 3.194, 11.352], [9.435, 5.85, 13.659], [4.141, 5.219, 20.11], [7.6, 1.155, 18.76], [2.29, 3.995, 21.929], [4.04, 5.41, 22.414], [4.152, 6.331, 18.301], [9.376, 3.836, 19.755], [4.04, 10.657, 22.428], [5.794, 6.522, 22.134], [5.77, 8.914, 19.866], [9.289, 3.992, 21.933], [0.54, 5.407, 22.414], [2.162, 9.206, 19.853], [0.552, 5.066, 20.347], [2.29, 1.27, 22.132], [7.646, 6.438, 18.725], [4.039, 9.283, 23.9], [9.376, 8.931, 19.843], [7.536, 4.034, 23.887], [4.191, 0.996, 18.446], [7.461, 0.62, 16.694], [9.291, 2.741, 23.516], [2.289, 9.244, 21.944], [4.036, 4.038, 23.885], [0.541, 10.655, 22.428], [9.698, 8.642, 14.809], [5.864, 7.46, 18.424], [10.288, 10.784, 16.108], [0.449, 1.167, 18.312], [0.471, 10.515, 20.26], [7.542, 5.407, 22.418], [0.539, 6.842, 23.945], [7.519, 2.661, 20.142], [4.04, 1.598, 23.945], [5.787, 3.997, 21.93], [5.787, 9.245, 21.945], [9.292, 10.322, 18.354], [4.964, 3.57, 15.538], [0.54, 1.597, 23.946], [0.543, 4.036, 23.885], [8.703, 7.975, 17.83], [2.29, 7.988, 23.524], [4.537, 1.048, 16.461], [7.545, 6.841, 23.948], [9.29, 1.264, 22.137], [5.792, 1.27, 22.134], [9.105, 5.134, 18.343], [6.835, 7.51, 12.515], [7.398, 3.538, 16.044], [5.959, 2.319, 18.171], [9.291, 6.52, 22.13], [9.288, 9.241, 21.943], [4.04, 6.843, 23.944], [5.828, 3.717, 19.768], [7.538, 10.655, 22.43], [5.79, 2.745, 23.515], [7.42, 5.151, 20.312], [2.23, 4.036, 19.831], [0.815, 2.653, 19.646], [5.825, 10.279, 18.493], [2.291, 2.746, 23.514], [3.888, 2.69, 19.576], [2.289, 6.522, 22.129], [0.604, 8.02, 19.612], [2.297, 10.596, 18.332], [8.625, 9.456, 16.5], [7.54, 1.596, 23.95], [9.292, 7.988, 23.524], [0.54, 9.283, 23.9], [5.792, 7.99, 23.526], [3.677, 7.922, 19.432], [7.535, 9.282, 23.901], [7.553, 10.346, 20.324], [8.149, 7.526, 14.116], [-0.075, 10.331, 14.397], [1.602, 1.854, 12.228], [2.609, 7.823, 16.697], [1.362, 4.127, 16.577], [6.022, 5.022, 16.145], [8.636, 4.348, 14.93], [1.713, 10.54, 14.002], [4.647, 6.129, 16.301], [9.247, 2.32, 18.34], [3.425, 2.186, 14.021], [0.772, 4.301, 12.178], [7.643, 8.196, 11.803], [6.544, 1.435, 14.37], [2.917, 7.846, 15.564], [3.176, 7.896, 14.444], [4.063, 10.347, 20.306], [1.522, 2.468, 17.077], [6.012, 4.997, 18.088], [2.429, 4.374, 15.146], [7.416, 5.899, 15.165], [7.271, 8.525, 15.233], [10.201, 4.257, 15.827], [6.099, 1.825, 16.073]]}, "run_times": ["melt and quench of 2 cells with the learned potential PET-MAD, 64 runs (168 atoms): 2,254 to 6,858 s each on 4 vCPUs (AMD EPYC, Intel Xeon).", "r²SCAN relaxation, 124 runs (168 atoms): 97 to 1,110 s each on 16 vCPUs (AMD EPYC, Intel Xeon).", "HSE06 single point, 4 runs (168 atoms): 434 to 783 s each on 16 vCPUs (AMD EPYC, Intel Xeon)."]}